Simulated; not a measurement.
{"material": "amorphous Sb₄₇Se₅₃", "family": "selector and phase-change alloys", "design": {"base": "Se", "second": "Sb", "second_percent": 47, "third": null, "third_percent": 0, "fourth": null, "fourth_percent": 0}, "nominal_atomic_percent": {"Sb": 47.0, "Se": 53.0}, "method": "One cell of this glass, which learned potentials quenched from the melt and DFT then relaxed. One cell's values scatter about the glass's. The melts were cooled under a load, which was chosen to bring six trial glasses near their measured densities. So fast a quench leaves more disorder than a real glass has, and the composition may really crystallise or unmix. VASP then calculated the cells in r²SCAN+rVV10 at one k-point, without spin. A learned potential proposes how the ions follow a strain or a field, and directions in which it slides are pinned. That can leave one cell's modulus a fifth too high. The moduli are Voigt's averages, an upper bound. Neighbours are counted within 0.4 Å of the sum of their covalent radii but not across four-membered rings, and their means are over the atoms. The mean bond length averages each kind of bond's median. The formation energy is from the elements' crystals and molecules, with no correction. The electrons' responses are plain r²SCAN's. The spectrum is of independent electrons on a finer mesh, with the empty bands raised by HSE06's shift. Tauc's line is fitted where α is 100,000 to 400,000 per cm. The index is at 1550 nm, from that spectrum alone. The index leaves out the defects' absorption, below the Tauc gap or under 0.25 eV in r²SCAN. A nearly gapless cell's index can be a fifth from the others'.", "check_against_measurements": {"summary": "Against measurements on chalcogenide films and glasses, this method's mean error, and its root-mean-square error in a change, were: density 3% low and 4% (32 cases, and 1 with no value); Young's modulus 14% low and 20% (32 cases); index 7% high and 11% (18 cases); dielectric constant κ 4% high and 24% (8 cases, and 2 with no value); Tauc gap 22% low and 29% (27 cases). Over amorphous materials of all sorts, they were 1% high and 2% for 50 bond lengths, and 1% high and 13% for 53 coordination numbers. Between like materials the Tauc gap did no better than predicting no change. There were too few cases to judge dielectric constant κ. No formation energy or thermal conductivity was compared.", "properties": {"density": {"bar": "met", "least_change_taken_as_resolved": "10%"}, "Young's modulus": {"bar": "missed, with an error in a change of 20%, against a bar of 13% and 44% for predicting no change", "least_change_taken_as_resolved": "22%"}, "refractive index": {"bar": "missed, with an error in a change of 11%, against a bar of 3.5% and 22% for predicting no change", "least_change_taken_as_resolved": "13%"}, "mean bond length": {"bar": "missed, with an error in a change of 2.7% among films, against a bar of 2% and 22% for predicting no change", "least_change_taken_as_resolved": "4%"}, "mean coordination number": {"bar": "missed, with an error in a change of 13% (15% among films), against a bar of 10% and 69% for predicting no change", "least_change_taken_as_resolved": "17%"}}, "failed": {"Tauc gap, between like materials": "an error in a change of 29%, against a bar of 9% and 24% for predicting no change"}}, "atoms_in_the_cell": {"Sb": 48, "Se": 54}, "density_g_per_cm3": 5.324, "youngs_modulus_gpa": 21.843, "mean_coordination": 2.588, "mean_bond_length_angstrom": 2.681, "formation_energy_ev_per_atom": -0.15, "static_dielectric_constant": 28.173, "refractive_index": 3.565, "tauc_gap_ev": 1.187, "bulk_modulus_gpa": 17.732, "shear_modulus_gpa": 8.436, "electronic_dielectric_constant": 11.762, "hse06_gap_between_levels_at_gamma_ev": 1.114, "failures": [], "structure_from_the_learned_potential": {"cubic_cell_side_angstrom": 14.447, "positions_angstrom": {"Sb": [[1.508, 7.384, 1.888], [6.985, 9.359, 9.953], [4.239, 8.487, 10.021], [2.821, 5.869, 12.753], [4.106, 10.067, 12.469], [5.405, 6.122, 11.396], [4.453, 0.276, 14.018], [6.623, 3.202, 12.023], [4.778, 2.449, 1.394], [13.247, 12.081, 9.869], [5.966, 6.068, 6.901], [9.951, 6.626, 13.096], [9.616, 6.691, 7.26], [12.368, 9.099, 0.447], [7.695, 12.604, 8.747], [12.593, 4.03, 11.518], [9.844, 1.241, 10.525], [1.021, 5.21, 9.436], [12.392, 5.668, 2.033], [1.253, 10.703, 12.587], [3.604, 8.042, 3.921], [11.337, 0.165, 7.229], [12.981, 8.043, 10.777], [6.193, 12.538, 1.758], [12.383, 11.093, 4.568], [10.32, 1.688, 14.309], [4.333, 2.06, 9.272], [10.073, 3.018, 4.269], [13.961, 0.174, 11.256], [2.11, 12.56, 1.892], [6.033, 8.933, 2.796], [12.801, 13.2, 1.077], [1.84, 11.322, 6.239], [13.608, 3.015, 1.962], [6.846, 3.269, 6.385], [4.244, 0.165, 5.182], [8.35, 14.051, 4.457], [2.901, 13.236, 9.969], [3.086, 5.075, 1.163], [9.759, 10.569, 11.982], [0.494, 1.247, 6.104], [7.407, 0.261, 14.054], [3.515, 8.992, 6.81], [2.051, 4.415, 5.401], [6.173, 6.54, 1.166], [10.397, 9.504, 7.433], [13.684, 7.615, 5.913], [8.687, 6.32, 2.706]], "Se": [[1.619, 7.216, 7.078], [12.535, 5.836, 9.434], [7.145, 0.595, 11.511], [5.959, 1.318, 3.394], [11.397, 11.202, 2.114], [4.613, 5.662, 4.182], [10.085, 4.887, 0.863], [13.343, 12.976, 7.442], [0.032, 9.477, 4.268], [9.788, 8.663, 0.264], [0.423, 5.812, 3.766], [1.494, 13.275, 12.735], [7.777, 12.146, 14.214], [12.489, 1.032, 5.07], [7.687, 11.652, 3.674], [10.124, 12.084, 9.84], [10.86, 0.208, 2.003], [7.733, 4.072, 3.534], [3.763, 4.627, 9.287], [4.783, 10.474, 1.14], [12.242, 10.86, 12.913], [10.748, 9.088, 4.841], [6.987, 7.462, 13.247], [3.228, 11.418, 3.994], [9.493, 3.145, 6.79], [0.756, 3.703, 11.543], [1.387, 7.403, 10.92], [12.368, 2.09, 9.71], [12.726, 6.755, 13.203], [3.743, 12.775, 7.436], [7.763, 7.387, 5.508], [6.209, 11.866, 10.736], [4.022, 2.308, 12.392], [6.948, 3.398, 0.196], [6.87, 2.611, 8.972], [13.012, 9.246, 7.956], [10.701, 14.232, 12.537], [9.523, 3.486, 11.784], [0.006, 13.537, 3.111], [1.654, 2.222, 3.93], [3.35, 8.072, 14.042], [9.906, 12.709, 6.1], [3.835, 2.34, 6.644], [1.307, 11.173, 9.588], [11.429, 5.219, 4.447], [1.295, 3.269, 0.536], [0.835, 10.58, 0.872], [12.871, 2.215, 14.003], [1.289, 0.722, 9.404], [14.429, 3.622, 6.978], [7.211, 10.343, 7.533], [6.563, 14.232, 6.351], [10.268, 8.332, 10.709], [7.696, 6.545, 9.034]]}}, "structure_relaxed_by_dft": {"cubic_cell_side_angstrom": 14.664, "positions_angstrom": {"Sb": [[1.356, 7.004, 2.114], [7.158, 9.54, 10.324], [4.494, 8.409, 10.378], [3.233, 5.837, 13.124], [4.154, 10.017, 12.806], [5.849, 6.329, 11.892], [4.814, 14.431, 13.87], [6.511, 2.971, 11.965], [4.388, 2.104, 0.858], [13.41, 12.373, 10.04], [6.293, 5.994, 7.213], [9.876, 6.798, 13.364], [9.935, 6.868, 7.344], [12.52, 9.225, 0.27], [7.708, 12.785, 9.015], [12.954, 4.114, 11.604], [10.124, 1.351, 10.713], [1.414, 5.01, 9.638], [12.134, 5.992, 1.954], [1.301, 10.775, 12.824], [3.503, 8.526, 4.123], [11.427, 0.265, 7.387], [13.113, 8.164, 10.875], [6.61, 12.778, 1.754], [12.524, 11.279, 4.595], [10.714, 1.823, 14.465], [4.453, 1.922, 8.862], [10.211, 3.128, 4.237], [14.316, 0.221, 11.388], [2.12, 12.704, 1.931], [6.064, 9.238, 3.124], [13.015, 13.316, 1.11], [1.763, 11.676, 6.221], [13.667, 3.535, 1.942], [7.131, 3.254, 6.356], [4.261, 0.493, 4.867], [8.456, 14.331, 4.548], [2.875, 13.27, 9.979], [3.274, 4.942, 2.389], [9.885, 10.704, 12.102], [0.328, 1.123, 6.099], [7.695, 0.268, 14.161], [3.284, 9.295, 6.908], [1.86, 4.37, 5.05], [6.087, 6.766, 1.634], [10.526, 9.745, 7.62], [13.807, 7.837, 6.207], [8.696, 6.614, 3.029]], "Se": [[1.53, 7.394, 7.251], [12.998, 5.931, 9.531], [7.505, 0.507, 11.592], [5.797, 1.542, 3.012], [11.598, 11.326, 2.127], [4.885, 6.25, 4.397], [9.885, 5.129, 0.838], [13.38, 13.194, 7.59], [14.596, 9.619, 4.439], [9.914, 8.912, 0.229], [14.538, 5.843, 3.972], [1.472, 13.362, 12.908], [8.266, 12.41, 14.449], [12.529, 0.919, 5.129], [8.03, 11.886, 3.685], [10.155, 12.388, 10.063], [11.202, 0.271, 1.944], [7.856, 4.213, 3.579], [4.073, 4.408, 9.595], [5.111, 10.739, 1.253], [12.397, 11.018, 13.005], [10.862, 9.312, 5.005], [7.042, 7.735, 13.784], [3.301, 11.679, 4.061], [9.774, 3.131, 6.811], [0.864, 3.537, 11.709], [1.804, 7.035, 11.315], [12.653, 2.163, 9.851], [12.705, 6.883, 13.372], [3.713, 13.016, 7.458], [7.921, 7.47, 5.707], [6.333, 11.928, 11.063], [4.133, 1.644, 12.168], [6.51, 3.369, 14.601], [7.043, 2.313, 8.864], [13.151, 9.512, 8.19], [11.054, 14.57, 12.716], [9.677, 3.487, 12.062], [14.639, 13.491, 3.206], [1.413, 2.098, 3.852], [3.352, 8.079, 14.428], [9.856, 13.059, 6.343], [4.109, 2.72, 6.349], [1.154, 11.296, 9.71], [11.326, 5.438, 4.411], [0.996, 4.668, 0.653], [1.052, 10.621, 0.863], [13.268, 2.42, 14.224], [1.351, 0.612, 9.434], [0.065, 3.481, 7.033], [7.348, 10.46, 7.869], [6.401, 14.292, 6.114], [10.527, 8.51, 10.704], [8.109, 6.399, 9.148]]}}, "run_times": ["melt and quench on a learned NEP in LAMMPS, and an anneal on PET-MAD-S 1.6, 6 runs (98 to 102 atoms): 684 to 1,427 s each on 4 vCPUs (AMD EPYC, Intel Xeon).", "r²SCAN+rVV10 relaxation in VASP, 5 runs (98 to 102 atoms): 495 to 1,162 s each on 16 vCPUs (AMD EPYC, Intel Xeon).", "r²SCAN response to a field in VASP, 3 runs (98 to 102 atoms): 1,680 to 2,745 s each on 16 vCPUs (AMD EPYC).", "r²SCAN+rVV10 force constants in VASP, 3 runs (98 to 102 atoms): 375 to 525 s each on 16 vCPUs (AMD EPYC, Intel Xeon).", "r²SCAN+rVV10 elastic constants in VASP, 5 runs (98 to 102 atoms): 613 to 961 s each on 16 vCPUs (AMD EPYC, Intel Xeon).", "HSE06 levels in VASP, 3 runs (98 to 102 atoms): 153 to 184 s each on 16 vCPUs (AMD EPYC, Intel Xeon).", "r²SCAN optical spectrum in VASP, 3 runs (98 to 102 atoms): 559 to 777 s each on 16 vCPUs (AMD EPYC)."]}